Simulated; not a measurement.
{"formula": "CaSc5Pt6", "space_group": "Cmmm", "property": "optical response and colour of a metal", "method": {"name": "r²SCAN", "program": "dft", "known_error": "In our tests on 21 metals, its reflectance near 633 nm missed the measured one by 4 percentage points in the median, but by 19 to 28 in copper, TiN and AuAl₂, and in an earlier test by 38 in VN."}, "notes": ["The spectrum is that of independent particles, without local fields or spin–orbit coupling. The free electrons' damping isn't calculated, but taken as 0.1 eV. The transitions between bands are smeared by 0.1 eV, and their lifetimes, which would smooth peaks and dips, are left out.", "A reflectance is a flat surface's at normal incidence, and the colour is that of its mirror reflection in daylight. They and ε are means over polarisations. The film is free-standing and has that mean ε, and the sunlight is AM1.5G. The sphere is far smaller than the wavelength, and a value for a range is a mean over photon energy. The dip is the lowest clear local minimum from 390 to 750 nm, and its place is only rough.", "The lowest plasmon is taken as the first energy at which ε₁ rises through zero with an ε₂ under 2, or under 5 if that zero is sharp. The strongest peak of energy loss can lie far higher. Over 8 eV ε₁ often grazes zero, so the plasmon can be many eV wide, and another zero could have counted. Its energy hasn't been tested against measurement."], "values": {"unscreened_plasma_energy_of_free_electrons_eV": 6.31, "least_unscreened_plasma_energy_over_polarisations_eV": 5.97, "polarisation_of_plasmon_and_onset": "none, as they are those of the mean ε", "lowest_plasmon_eV": 11.91, "interband_onset_eV": null, "reflectance_percent": {"450 nm": 31, "550 nm": 57, "633 nm": 60, "650 nm": 62}, "permittivity_at_633_nm": {"ε1": -6.3, "ε2": 8.6}, "dip_in_reflectance": {"wavelength_nm": 400, "reflectance_percent": 19}, "interband_ε2": {"0.5 eV": 43, "0.75 eV": 13, "1 eV": 14, "1.25 eV": 18, "1.5 eV": 9.2, "2 eV": 8.2, "3 eV": 3.6, "5 eV": 16}, "plasmonic_quality_−ε1/ε2_at_633_nm": 0.74, "colour_CIELAB": {"L*": 79, "a*": -5, "b*": 25, "C*": 26}, "sunlight_absorbed_by_an_opaque_piece_percent": 34, "daylight_through_a_10_nm_film_percent": 47, "width_of_hyperbolic_range_eV": 0.0, "absorption_of_a_small_sphere_in_water_um2_per_um3": {"400 to 700 nm": 34, "700 to 1350 nm": 5.0}, "mean_interband_ε2_from_800_to_2500_nm": 16}, "structure": {"cell": {"a": 4.66, "b": 14.103, "c": 6.635}, "sites": [["Ca", "2a", 0, 0, 0], ["Sc", "2d", 0, 0, 0.5], ["Sc", "4i", 0, 0.3346, 0], ["Sc", "4j", 0, 0.3343, 0.5], ["Pt", "4l", 0, 0.5, 0.2716], ["Pt", "8n", 0, 0.176, 0.2543]], "relaxed_in": "r²SCAN", "starting_structure": "a calculated one from the Alexandria database"}, "ground_state": {"method": "r²SCAN", "program": "dft", "energy_above_hull_meV_per_atom": 27, "magnetic_order": "none"}, "notes_on_the_results": {"notes": ["The free electrons' plasma energy is 6.31 eV (6.4 along a, 6.0 along b and 6.6 along c). The mean ε₁ first rises through zero at 2.80 eV, but with an ε₂ of 4.1 that is too damped to count as a plasmon. With such a loss a zero counts only if its width is under a fifth of its energy, and this one's width is 0.82 eV. The lowest zero that is sharp, or has little loss, is the plasmon at 11.91 eV.", "Up to 8 eV, the mean ε₂ of the transitions between bands has local peaks of 19 at 1.2 eV and 17 at 4.8 eV. It is already over 1 at 0.3 eV, the lowest energy that is looked at, so no onset is given. A clear window, in which it stays under 1 just above the plasmon, is looked for only where the plasmon lies under 5 eV.", "At 633 nm, depending on the polarisation, it reflects 58% along a, 60% along b and 60% along c, a contrast of 2 points.", "Between 0.5 and 5 eV, a small sphere of it in water absorbs with its most prominent peak at 2.62 eV, where its cross-section for each volume is 51 μm² per μm³ and ε is −1.8 + 4.6i. The sphere's plasmon needs ε₁ near −3.5 and a small ε₂.", "From 4.90 eV to 5.02 eV, ε₁ is negative for one polarisation and positive for another. But to count as hyperbolic it has to be larger in size than ε₂ in both, and no such range is 0.05 eV wide. Within that stretch it comes nearest at 4.96 eV, where ε is −1.2 + 17i along a, −0.99 + 17i along b and 1.0 + 16i along c."]}, "run_times": {"this_property": ["r²SCAN single point with independent-particle optics (12 atoms, 320 k-points, 80-point k-mesh for the optics, 214 bands, k·p interpolation between the k-points): 2.9 min on 4 vCPUs (AMD EPYC)."]}}